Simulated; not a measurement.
{"material": "amorphous Dy₀.₉Zr₀.₁O₁.₅₅ on GaN", "family": "amorphous insulators on GaN and silicon carbide", "design": {"channel": "GaN", "host": "Dy", "guest": "Zr", "share": 0.1, "nitrogen": 0}, "what": "one periodic stack of amorphous Dy₀.₉Zr₀.₁O₁.₅₅ and GaN(0001), with two interfaces", "formula": "Dy36Ga120Zr4H18N120O71", "method": "Quenched from the melt with the learned potential PET-MAD, and partly relaxed in r²SCAN (our DFT code) with the channel's inner planes held. The barriers use this stack's line-up, HSE06 edges for the channel, and dielectric-dependent PBE0 edges for the vibrating glass. The channel is two mirrored halves, whose backs are capped with hydrogen and face each other across a gap.", "check_against_measurements": {"summary": "Barriers for holes were compared with 18 photoemission values from three groups, mostly of simple oxides on GaN. A change of insulator within one group's values was 0.63 eV off, against 1.03 eV for predicting no change, but among the metal oxides alone it was hardly better than predicting no change. Barriers for electrons failed the same check (1.6 eV off, no better than no change), and oxynitrides, the interface's own dipole and the other properties are unchecked.", "properties": {"barrier for holes": {"bar": "missed, with an error in a change of 0.63 eV, where 0.5 was allowed and predicting no change gives 1.03", "least_change_taken_as_resolved": "0.65 eV"}}, "failed": {"barrier for electrons": "an error in a change of 1.63 eV, against a bar of 0.50 and 1.60 for predicting no change"}}, "known_limit": "Against 12 measured cases on GaN and SiC, ten of this method's conduction edges were within about 0.8 eV, as often high as low. MgO's was about 3 eV too low, and that of an oxide of Al and Ti 1.5 eV too high. So a change in the barrier for electrons between insulators was no better than predicting none. Where our DFT code holds a lanthanide's 4f shell in the core, it uses pslibrary's PAW files with an added f projector. That projector was set by agreement with VASP, so a repeat in VASP isn't wholly independent.", "caveats": ["The learned potential treated Dy as Y. DFT has Dy with its 4f shell in the core, so the edges leave out any 4f levels.", "By our own rule, a cell is partly crystallised if its cations' strongest Bragg peak is over half a perfect crystal's. Glassy ones have 0.15 to 0.4 of it, and some lie between.", "The hybrid's gaps of these glasses can miss those of real films by about 2 eV either way. Silica's is 9.9 eV against a measured 8.9 (Afanas'ev and Stesmans, 2000), and MgO's barriers on GaN are 2.3 eV for holes and 0.1 for electrons, against a measured 1.2 and 2.8 (Supardan and colleagues, 2019)."], "quench_ps": 13.8, "partly_crystallised": false, "strongest_bragg_peak_of_the_cations": 0.367, "barriers_ev": {"electrons": 1.253, "holes": 0.933}, "r2scan_gap_at_one_k_point_ev": 2.348, "largest_force_left_ev_angstrom": 0.163, "structure_from_learned_potential": {"lattice_angstrom": [[9.567, 5.524, 0.0], [-9.567, 5.524, 0.0], [0.0, 0.0, 45.76]], "sites_fractional": [["Ga", 0.0044, 0.5046, 0.6138], ["Ga", 0.1671, 0.8432, 0.6117], ["Ga", 0.9989, 0.9993, 0.6036], ["Ga", 0.1746, 0.3401, 0.6145], ["Ga", 0.3342, 0.6715, 0.615], ["Ga", 0.3438, 0.1716, 0.6126], ["Ga", 0.5052, 0.5052, 0.6145], ["Ga", 0.6692, 0.838, 0.6158], ["Ga", 0.4965, 0.9984, 0.614], ["Ga", 0.673, 0.3378, 0.6144], ["Ga", 0.8342, 0.6636, 0.6126], ["Ga", 0.8389, 0.1706, 0.6146], ["N", 0.1692, 0.674, 0.5997], ["N", 0.3372, 0.005, 0.5977], ["N", 0.1698, 0.1683, 0.6], ["N", 0.3384, 0.5059, 0.5999], ["N", 0.503, 0.835, 0.6002], ["N", 0.5072, 0.3405, 0.5993], ["N", 0.6697, 0.6721, 0.5999], ["N", 0.8334, 0.0034, 0.599], ["N", 0.6688, 0.1665, 0.6008], ["N", 0.8369, 0.4993, 0.5984], ["N", 0.9965, 0.8316, 0.5972], ["N", 0.005, 0.3355, 0.5999], ["Ga", 0.1672, 0.667, 0.5569], ["Ga", 0.3345, 0.0007, 0.5559], ["Ga", 0.1696, 0.1695, 0.5557], ["Ga", 0.3348, 0.5017, 0.5571], ["Ga", 0.5001, 0.8332, 0.5573], ["Ga", 0.5021, 0.3353, 0.5567], ["Ga", 0.6667, 0.6674, 0.5571], ["Ga", 0.8301, 0.0001, 0.5556], ["Ga", 0.6665, 0.1667, 0.5574], ["Ga", 0.8337, 0.4991, 0.5563], ["Ga", 0.9994, 0.8306, 0.5547], ["Ga", 0.0005, 0.3336, 0.5571], ["N", 0.0, 0.5, 0.5424], ["N", 0.1667, 0.8333, 0.5424], ["N", 0.0, 0.0, 0.5424], ["N", 0.1667, 0.3333, 0.5424], ["N", 0.3333, 0.6667, 0.5424], ["N", 0.3333, 0.1667, 0.5424], ["N", 0.5, 0.5, 0.5424], ["N", 0.6667, 0.8333, 0.5424], ["N", 0.5, 0.0, 0.5424], ["N", 0.6667, 0.3333, 0.5424], ["N", 0.8333, 0.6667, 0.5424], ["N", 0.8333, 0.1667, 0.5424], ["Ga", 0.0, 0.5, 0.4996], ["Ga", 0.1667, 0.8333, 0.4996], ["Ga", 0.0, 0.0, 0.4996], ["Ga", 0.1667, 0.3333, 0.4996], ["Ga", 0.3333, 0.6667, 0.4996], ["Ga", 0.3333, 0.1667, 0.4996], ["Ga", 0.5, 0.5, 0.4996], ["Ga", 0.6667, 0.8333, 0.4996], ["Ga", 0.5, 0.0, 0.4996], ["Ga", 0.6667, 0.3333, 0.4996], ["Ga", 0.8333, 0.6667, 0.4996], ["Ga", 0.8333, 0.1667, 0.4996], ["N", 0.1667, 0.6667, 0.4856], ["N", 0.3333, 1.0, 0.4856], ["N", 0.1667, 0.1667, 0.4856], ["N", 0.3333, 0.5, 0.4856], ["N", 0.5, 0.8333, 0.4856], ["N", 0.5, 0.3333, 0.4856], ["N", 0.6667, 0.6667, 0.4856], ["N", 0.8333, 1.0, 0.4856], ["N", 0.6667, 0.1667, 0.4856], ["N", 0.8333, 0.5, 0.4856], ["N", 0.0, 0.8333, 0.4856], ["N", 1.0, 0.3333, 0.4856], ["Ga", 0.1667, 0.6667, 0.4429], ["Ga", 0.3333, 1.0, 0.4429], ["Ga", 0.1667, 0.1667, 0.4429], ["Ga", 0.3333, 0.5, 0.4429], ["Ga", 0.5, 0.8333, 0.4429], ["Ga", 0.5, 0.3333, 0.4429], ["Ga", 0.6667, 0.6667, 0.4429], ["Ga", 0.8333, 1.0, 0.4429], ["Ga", 0.6667, 0.1667, 0.4429], ["Ga", 0.8333, 0.5, 0.4429], ["Ga", 0.0, 0.8333, 0.4429], ["Ga", 1.0, 0.3333, 0.4429], ["N", 0.0, 0.5, 0.4289], ["N", 0.1667, 0.8333, 0.4289], ["N", 0.0, 0.0, 0.4289], ["N", 0.1667, 0.3333, 0.4289], ["N", 0.3333, 0.6667, 0.4289], ["N", 0.3333, 0.1667, 0.4289], ["N", 0.5, 0.5, 0.4289], ["N", 0.6667, 0.8333, 0.4289], ["N", 0.5, 0.0, 0.4289], ["N", 0.6667, 0.3333, 0.4289], ["N", 0.8333, 0.6667, 0.4289], ["N", 0.8333, 0.1667, 0.4289], ["Ga", 0.0, 0.5, 0.3861], ["Ga", 0.1667, 0.8333, 0.3861], ["Ga", 0.0, 0.0, 0.3861], ["Ga", 0.1667, 0.3333, 0.3861], ["Ga", 0.3333, 0.6667, 0.3861], ["Ga", 0.3333, 0.1667, 0.3861], ["Ga", 0.5, 0.5, 0.3861], ["Ga", 0.6667, 0.8333, 0.3861], ["Ga", 0.5, 0.0, 0.3861], ["Ga", 0.6667, 0.3333, 0.3861], ["Ga", 0.8333, 0.6667, 0.3861], ["Ga", 0.8333, 0.1667, 0.3861], ["N", 0.1667, 0.6667, 0.3721], ["N", 0.3333, 1.0, 0.3721], ["N", 0.1667, 0.1667, 0.3721], ["N", 0.3333, 0.5, 0.3721], ["N", 0.5, 0.8333, 0.3721], ["N", 0.5, 0.3333, 0.3721], ["N", 0.6667, 0.6667, 0.3721], ["N", 0.8333, 1.0, 0.3721], ["N", 0.6667, 0.1667, 0.3721], ["N", 0.8333, 0.5, 0.3721], ["N", 0.0, 0.8333, 0.3721], ["N", 1.0, 0.3333, 0.3721], ["H", 0.3333, 1.0, 0.3498], ["H", 0.1667, 0.1667, 0.3498], ["H", 0.3333, 0.5, 0.3498], ["H", 0.5, 0.8333, 0.3498], ["H", 0.6667, 0.6667, 0.3498], ["H", 0.6667, 0.1667, 0.3498], ["H", 0.8333, 0.5, 0.3498], ["H", 0.0, 0.8333, 0.3498], ["H", 1.0, 0.3333, 0.3498], ["Ga", 0.9976, 0.5082, 0.9972], ["Ga", 0.164, 0.8401, 1.0], ["Ga", 0.9968, 0.0009, 0.0095], ["Ga", 0.1641, 0.3347, 0.9978], ["Ga", 0.3303, 0.6675, 0.998], ["Ga", 0.3353, 0.1656, 0.9992], ["Ga", 0.492, 0.4915, 0.9983], ["Ga", 0.6581, 0.8242, 0.0005], ["Ga", 0.4996, 0.9973, 0.9993], ["Ga", 0.6659, 0.3352, 0.9978], ["Ga", 0.8288, 0.6704, 0.9999], ["Ga", 0.8295, 0.162, 0.0022], ["N", 0.1638, 0.6704, 0.0126], ["N", 0.3339, 0.0008, 0.0139], ["N", 0.1667, 0.1687, 0.0134], ["N", 0.3282, 0.4988, 0.013], ["N", 0.4953, 0.8306, 0.0144], ["N", 0.4988, 0.3314, 0.0138], ["N", 0.6581, 0.6585, 0.0141], ["N", 0.8261, 0.9931, 0.0158], ["N", 0.6651, 0.1681, 0.0137], ["N", 0.8316, 0.5031, 0.0129], ["N", 0.9963, 0.8334, 0.0157], ["N", 0.9983, 0.3375, 0.0122], ["Ga", 0.1666, 0.6666, 0.0558], ["Ga", 0.334, 0.0002, 0.0564], ["Ga", 0.1698, 0.1699, 0.0573], ["Ga", 0.3335, 0.5007, 0.0558], ["Ga", 0.4987, 0.8328, 0.0566], ["Ga", 0.5009, 0.3339, 0.0562], ["Ga", 0.6652, 0.665, 0.0565], ["Ga", 0.8301, 0.9987, 0.0585], ["Ga", 0.6654, 0.1671, 0.0564], ["Ga", 0.8332, 0.4997, 0.0559], ["Ga", 0.9996, 0.8309, 0.0582], ["Ga", 0.0008, 0.3353, 0.0558], ["N", 0.0, 0.5, 0.0707], ["N", 0.1667, 0.8333, 0.0707], ["N", 0.0, 0.0, 0.0707], ["N", 0.1667, 0.3333, 0.0707], ["N", 0.3333, 0.6667, 0.0707], ["N", 0.3333, 0.1667, 0.0707], ["N", 0.5, 0.5, 0.0707], ["N", 0.6667, 0.8333, 0.0707], ["N", 0.5, 0.0, 0.0707], ["N", 0.6667, 0.3333, 0.0707], ["N", 0.8333, 0.6667, 0.0707], ["N", 0.8333, 0.1667, 0.0707], ["Ga", 0.0, 0.5, 0.1135], ["Ga", 0.1667, 0.8333, 0.1135], ["Ga", 0.0, 0.0, 0.1135], ["Ga", 0.1667, 0.3333, 0.1135], ["Ga", 0.3333, 0.6667, 0.1135], ["Ga", 0.3333, 0.1667, 0.1135], ["Ga", 0.5, 0.5, 0.1135], ["Ga", 0.6667, 0.8333, 0.1135], ["Ga", 0.5, 0.0, 0.1135], ["Ga", 0.6667, 0.3333, 0.1135], ["Ga", 0.8333, 0.6667, 0.1135], ["Ga", 0.8333, 0.1667, 0.1135], ["N", 0.1667, 0.6667, 0.1275], ["N", 0.3333, 1.0, 0.1275], ["N", 0.1667, 0.1667, 0.1275], ["N", 0.3333, 0.5, 0.1275], ["N", 0.5, 0.8333, 0.1275], ["N", 0.5, 0.3333, 0.1275], ["N", 0.6667, 0.6667, 0.1275], ["N", 0.8333, 1.0, 0.1275], ["N", 0.6667, 0.1667, 0.1275], ["N", 0.8333, 0.5, 0.1275], ["N", 0.0, 0.8333, 0.1275], ["N", 1.0, 0.3333, 0.1275], ["Ga", 0.1667, 0.6667, 0.1703], ["Ga", 0.3333, 1.0, 0.1703], ["Ga", 0.1667, 0.1667, 0.1703], ["Ga", 0.3333, 0.5, 0.1703], ["Ga", 0.5, 0.8333, 0.1703], ["Ga", 0.5, 0.3333, 0.1703], ["Ga", 0.6667, 0.6667, 0.1703], ["Ga", 0.8333, 1.0, 0.1703], ["Ga", 0.6667, 0.1667, 0.1703], ["Ga", 0.8333, 0.5, 0.1703], ["Ga", 0.0, 0.8333, 0.1703], ["Ga", 1.0, 0.3333, 0.1703], ["N", 0.0, 0.5, 0.1843], ["N", 0.1667, 0.8333, 0.1843], ["N", 0.0, 0.0, 0.1843], ["N", 0.1667, 0.3333, 0.1843], ["N", 0.3333, 0.6667, 0.1843], ["N", 0.3333, 0.1667, 0.1843], ["N", 0.5, 0.5, 0.1843], ["N", 0.6667, 0.8333, 0.1843], ["N", 0.5, 0.0, 0.1843], ["N", 0.6667, 0.3333, 0.1843], ["N", 0.8333, 0.6667, 0.1843], ["N", 0.8333, 0.1667, 0.1843], ["Ga", 0.0, 0.5, 0.227], ["Ga", 0.1667, 0.8333, 0.227], ["Ga", 0.0, 0.0, 0.227], ["Ga", 0.1667, 0.3333, 0.227], ["Ga", 0.3333, 0.6667, 0.227], ["Ga", 0.3333, 0.1667, 0.227], ["Ga", 0.5, 0.5, 0.227], ["Ga", 0.6667, 0.8333, 0.227], ["Ga", 0.5, 0.0, 0.227], ["Ga", 0.6667, 0.3333, 0.227], ["Ga", 0.8333, 0.6667, 0.227], ["Ga", 0.8333, 0.1667, 0.227], ["N", 0.1667, 0.6667, 0.241], ["N", 0.3333, 1.0, 0.241], ["N", 0.1667, 0.1667, 0.241], ["N", 0.3333, 0.5, 0.241], ["N", 0.5, 0.8333, 0.241], ["N", 0.5, 0.3333, 0.241], ["N", 0.6667, 0.6667, 0.241], ["N", 0.8333, 1.0, 0.241], ["N", 0.6667, 0.1667, 0.241], ["N", 0.8333, 0.5, 0.241], ["N", 0.0, 0.8333, 0.241], ["N", 1.0, 0.3333, 0.241], ["H", 0.3333, 1.0, 0.2633], ["H", 0.1667, 0.1667, 0.2633], ["H", 0.3333, 0.5, 0.2633], ["H", 0.5, 0.8333, 0.2633], ["H", 0.6667, 0.6667, 0.2633], ["H", 0.6667, 0.1667, 0.2633], ["H", 0.8333, 0.5, 0.2633], ["H", 0.0, 0.8333, 0.2633], ["H", 1.0, 0.3333, 0.2633], ["O", 0.2333, 0.4803, 0.825], ["Dy", 0.0195, 0.6531, 0.8653], ["O", 0.6776, 0.332, 0.6551], ["O", 0.6577, 0.6317, 0.9044], ["Dy", 0.7119, 0.6951, 0.6793], ["O", 0.6316, 0.6843, 0.7773], ["O", 0.6698, 0.3476, 0.9575], ["O", 0.9492, 0.6496, 0.8203], ["O", 0.541, 0.6673, 0.7129], ["O", 0.5381, 0.1862, 0.715], ["O", 0.1195, 0.0745, 0.7559], ["Dy", 0.1824, 0.4471, 0.8718], ["O", 0.5421, 0.8219, 0.9003], ["O", 0.713, 0.1806, 0.9131], ["Dy", 0.553, 0.452, 0.8745], ["Dy", 0.3967, 0.8541, 0.8701], ["O", 0.1604, 0.8917, 0.6495], ["O", 0.0268, 0.9455, 0.8586], ["O", 0.8341, 0.6411, 0.6517], ["Dy", 0.4411, 0.6235, 0.805], ["O", 0.1878, 0.4791, 0.7151], ["O", 0.5143, 0.9987, 0.9595], ["O", 0.3866, 0.7173, 0.7711], ["Dy", 0.99, 0.8848, 0.9328], ["O", 0.391, 0.8629, 0.7209], ["O", 0.1941, 0.3465, 0.6543], ["Dy", 0.0252, 0.3438, 0.6806], ["Dy", 0.1827, 0.6445, 0.7455], ["O", 0.9923, 0.2743, 0.8947], ["O", 0.0493, 0.1733, 0.7018], ["Dy", 0.5817, 0.8379, 0.7437], ["O", 0.9938, 0.7154, 0.9102], ["Dy", 0.9117, 0.0117, 0.7752], ["Dy", 0.0243, 0.8648, 0.7319], ["O", 0.1997, 0.8589, 0.7629], ["Dy", 0.4856, 0.6401, 0.9324], ["O", 0.1463, 0.8667, 0.961], ["O", 0.3363, 0.9554, 0.9045], ["Zr", 0.3729, 0.014, 0.7396], ["Dy", 0.1283, 0.8783, 0.8072], ["O", 0.9933, 0.5176, 0.9555], ["Dy", 0.1884, 0.2932, 0.7411], ["O", 0.1713, 0.2374, 0.8582], ["Dy", 0.9606, 0.3153, 0.9391], ["O", 0.137, 0.1009, 0.9114], ["O", 0.214, 0.6522, 0.8892], ["Dy", 0.5347, 0.2429, 0.8113], ["O", 0.4714, 0.9856, 0.654], ["O", 0.8206, 0.8956, 0.735], ["O", 0.6684, 0.4492, 0.7816], ["Dy", 0.8405, 0.0055, 0.6928], ["O", 0.0102, 0.4999, 0.6536], ["O", 0.3543, 0.192, 0.6523], ["O", 0.2366, 0.0015, 0.7078], ["Dy", 0.695, 0.8077, 0.8713], ["Dy", 0.6502, 0.1407, 0.6775], ["Dy", 0.2435, 0.277, 0.8129], ["O", 0.3756, 0.3642, 0.7131], ["O", 0.352, 0.4567, 0.9019], ["Dy", 0.2026, 0.7433, 0.9328], ["O", 0.6799, 0.6481, 0.8397], ["O", 0.6404, 0.8064, 0.9612], ["O", 0.1505, 0.3138, 0.9569], ["Dy", 0.7868, 0.5385, 0.9301], ["O", 0.5159, 0.1126, 0.7727], ["O", 0.0433, 0.2375, 0.7881], ["Dy", 0.8827, 0.5317, 0.6858], ["O", 0.688, 0.0435, 0.7165], ["Dy", 0.6842, 0.9837, 0.9338], ["O", 0.7498, 0.4421, 0.8835], ["Dy", 0.361, 0.5368, 0.6833], ["O", 0.4634, 0.3748, 0.832], ["O", 0.0708, 0.6969, 0.7098], ["O", 0.8415, 0.3285, 0.7061], ["Dy", 0.2716, 0.8254, 0.6774], ["Dy", 0.5522, 0.5049, 0.7462], ["Zr", 0.9899, 0.0911, 0.8769], ["O", 0.7611, 0.2621, 0.8168], ["O", 0.8398, 0.7074, 0.9607], ["Dy", 0.263, 0.0628, 0.8699], ["O", 0.3245, 0.6773, 0.6555], ["Dy", 0.5057, 0.1516, 0.9312], ["O", 0.5269, 0.8071, 0.8374], ["Zr", 0.7726, 0.6361, 0.803], ["O", 0.3216, 0.6677, 0.9577], ["O", 0.8456, 0.162, 0.6557], ["Zr", 0.2955, 0.2881, 0.9312], ["Dy", 0.5109, 0.3336, 0.6827], ["O", 0.7209, 0.0292, 0.7749], ["O", 0.9902, 0.447, 0.8543], ["O", 0.3454, 0.1753, 0.959], ["Dy", 0.7266, 0.2204, 0.7466], ["O", 0.5288, 0.0898, 0.8486], ["O", 0.3587, 0.4135, 0.7741], ["Dy", 0.1542, 0.0702, 0.6734], ["O", 0.4251, 0.2539, 0.9], ["O", 0.2852, 0.0992, 0.8184], ["Dy", 0.6501, 0.0253, 0.819], ["O", 0.6976, 0.8587, 0.6556], ["O", 0.5206, 0.5179, 0.6556], ["Dy", 0.9942, 0.3978, 0.8065], ["O", 0.8103, 0.0454, 0.8515], ["O", 0.0007, 0.4807, 0.7655], ["O", 0.9259, 0.8245, 0.785], ["O", 0.8471, 0.9474, 0.9075], ["O", 0.9475, 0.886, 0.6874], ["O", 0.6941, 0.52, 0.708], ["Dy", 0.7848, 0.2707, 0.8695], ["O", 0.2124, 0.8423, 0.8479], ["O", 0.846, 0.1324, 0.9635], ["O", 0.4552, 0.4611, 0.9585]]}, "structure_after_r2scan": {"lattice_angstrom": [[9.567, 5.524, 0.0], [-9.567, 5.524, 0.0], [0.0, 0.0, 45.76]], "sites_fractional": [["Ga", 0.0047, 0.5026, 0.6139], ["Ga", 0.1673, 0.8415, 0.6117], ["Ga", 0.9995, 0.9975, 0.604], ["Ga", 0.1746, 0.3378, 0.6145], ["Ga", 0.3348, 0.6687, 0.6152], ["Ga", 0.3436, 0.1696, 0.6128], ["Ga", 0.5059, 0.503, 0.6147], ["Ga", 0.6696, 0.8356, 0.6157], ["Ga", 0.4951, 0.9949, 0.6138], ["Ga", 0.6734, 0.3352, 0.6146], ["Ga", 0.8341, 0.6611, 0.6131], ["Ga", 0.8393, 0.1684, 0.6145], ["N", 0.1699, 0.6723, 0.5998], ["N", 0.3369, 0.0035, 0.5976], ["N", 0.1703, 0.1667, 0.5998], ["N", 0.3391, 0.5037, 0.6], ["N", 0.503, 0.8324, 0.6], ["N", 0.508, 0.3386, 0.5995], ["N", 0.6702, 0.6698, 0.6], ["N", 0.8338, 0.0014, 0.5989], ["N", 0.6686, 0.164, 0.6008], ["N", 0.8372, 0.4973, 0.5986], ["N", 0.9961, 0.8293, 0.5974], ["N", 0.0054, 0.3339, 0.5999], ["Ga", 0.1674, 0.6669, 0.5571], ["Ga", 0.3345, 0.0007, 0.5559], ["Ga", 0.1696, 0.1694, 0.5559], ["Ga", 0.335, 0.5015, 0.5572], ["Ga", 0.5, 0.8328, 0.5573], ["Ga", 0.5023, 0.3352, 0.5569], ["Ga", 0.6667, 0.6671, 0.5573], ["Ga", 0.8303, 1.0, 0.5558], ["Ga", 0.6664, 0.1664, 0.5575], ["Ga", 0.8336, 0.4989, 0.5566], ["Ga", 0.9991, 0.8302, 0.5549], ["Ga", 0.0006, 0.3336, 0.5572], ["N", 0.0, 0.5, 0.5424], ["N", 0.1667, 0.8333, 0.5424], ["N", 0.0, 0.0, 0.5424], ["N", 0.1667, 0.3333, 0.5424], ["N", 0.3333, 0.6667, 0.5424], ["N", 0.3333, 0.1667, 0.5424], ["N", 0.5, 0.5, 0.5424], ["N", 0.6667, 0.8333, 0.5424], ["N", 0.5, 0.0, 0.5424], ["N", 0.6667, 0.3333, 0.5424], ["N", 0.8333, 0.6667, 0.5424], ["N", 0.8333, 0.1667, 0.5424], ["Ga", 0.0, 0.5, 0.4996], ["Ga", 0.1667, 0.8333, 0.4996], ["Ga", 0.0, 0.0, 0.4996], ["Ga", 0.1667, 0.3333, 0.4996], ["Ga", 0.3333, 0.6667, 0.4996], ["Ga", 0.3333, 0.1667, 0.4996], ["Ga", 0.5, 0.5, 0.4996], ["Ga", 0.6667, 0.8333, 0.4996], ["Ga", 0.5, 0.0, 0.4996], ["Ga", 0.6667, 0.3333, 0.4996], ["Ga", 0.8333, 0.6667, 0.4996], ["Ga", 0.8333, 0.1667, 0.4996], ["N", 0.1667, 0.6667, 0.4856], ["N", 0.3333, 1.0, 0.4856], ["N", 0.1667, 0.1667, 0.4856], ["N", 0.3333, 0.5, 0.4856], ["N", 0.5, 0.8333, 0.4856], ["N", 0.5, 0.3333, 0.4856], ["N", 0.6667, 0.6667, 0.4856], ["N", 0.8333, 1.0, 0.4856], ["N", 0.6667, 0.1667, 0.4856], ["N", 0.8333, 0.5, 0.4856], ["N", 0.0, 0.8333, 0.4856], ["N", 1.0, 0.3333, 0.4856], ["Ga", 0.1667, 0.6667, 0.4429], ["Ga", 0.3333, 1.0, 0.4429], ["Ga", 0.1667, 0.1667, 0.4429], ["Ga", 0.3333, 0.5, 0.4429], ["Ga", 0.5, 0.8333, 0.4429], ["Ga", 0.5, 0.3333, 0.4429], ["Ga", 0.6667, 0.6667, 0.4429], ["Ga", 0.8333, 1.0, 0.4429], ["Ga", 0.6667, 0.1667, 0.4429], ["Ga", 0.8333, 0.5, 0.4429], ["Ga", 0.0, 0.8333, 0.4429], ["Ga", 1.0, 0.3333, 0.4429], ["N", 0.0, 0.5, 0.4289], ["N", 0.1667, 0.8333, 0.4289], ["N", 0.0, 0.0, 0.4289], ["N", 0.1667, 0.3333, 0.4289], ["N", 0.3333, 0.6667, 0.4289], ["N", 0.3333, 0.1667, 0.4289], ["N", 0.5, 0.5, 0.4289], ["N", 0.6667, 0.8333, 0.4289], ["N", 0.5, 0.0, 0.4289], ["N", 0.6667, 0.3333, 0.4289], ["N", 0.8333, 0.6667, 0.4289], ["N", 0.8333, 0.1667, 0.4289], ["Ga", 0.0, 0.5, 0.3861], ["Ga", 0.1667, 0.8333, 0.3861], ["Ga", 0.0, 0.0, 0.3861], ["Ga", 0.1667, 0.3333, 0.3861], ["Ga", 0.3333, 0.6667, 0.3861], ["Ga", 0.3333, 0.1667, 0.3861], ["Ga", 0.5, 0.5, 0.3861], ["Ga", 0.6667, 0.8333, 0.3861], ["Ga", 0.5, 0.0, 0.3861], ["Ga", 0.6667, 0.3333, 0.3861], ["Ga", 0.8333, 0.6667, 0.3861], ["Ga", 0.8333, 0.1667, 0.3861], ["N", 0.1667, 0.6667, 0.3721], ["N", 0.3333, 1.0, 0.3721], ["N", 0.1667, 0.1667, 0.3721], ["N", 0.3333, 0.5, 0.3721], ["N", 0.5, 0.8333, 0.3721], ["N", 0.5, 0.3333, 0.3721], ["N", 0.6667, 0.6667, 0.3721], ["N", 0.8333, 1.0, 0.3721], ["N", 0.6667, 0.1667, 0.3721], ["N", 0.8333, 0.5, 0.3721], ["N", 0.0, 0.8333, 0.3721], ["N", 1.0, 0.3333, 0.3721], ["H", 0.3333, 1.0, 0.3498], ["H", 0.1667, 0.1667, 0.3498], ["H", 0.3333, 0.5, 0.3498], ["H", 0.5, 0.8333, 0.3498], ["H", 0.6667, 0.6667, 0.3498], ["H", 0.6667, 0.1667, 0.3498], ["H", 0.8333, 0.5, 0.3498], ["H", 0.0, 0.8333, 0.3498], ["H", 1.0, 0.3333, 0.3498], ["Ga", 0.9983, 0.5072, 0.9976], ["Ga", 0.1637, 0.8402, 0.9991], ["Ga", 0.9973, 0.001, 0.0084], ["Ga", 0.166, 0.3365, 0.999], ["Ga", 0.3311, 0.6674, 0.9983], ["Ga", 0.3361, 0.1657, 0.9996], ["Ga", 0.4939, 0.4923, 0.9985], ["Ga", 0.6577, 0.8236, 0.0005], ["Ga", 0.4989, 0.9965, 0.9992], ["Ga", 0.6658, 0.3341, 0.9974], ["Ga", 0.8301, 0.6715, 0.9988], ["Ga", 0.8292, 0.1624, 0.002], ["N", 0.1646, 0.671, 0.0126], ["N", 0.3332, 0.9998, 0.0139], ["N", 0.1674, 0.1689, 0.0135], ["N", 0.3309, 0.5003, 0.0135], ["N", 0.4957, 0.8308, 0.0146], ["N", 0.5, 0.3315, 0.0139], ["N", 0.6602, 0.6592, 0.014], ["N", 0.8267, 0.9935, 0.0153], ["N", 0.6646, 0.1675, 0.0136], ["N", 0.8316, 0.5033, 0.0125], ["N", 0.9968, 0.8337, 0.0152], ["N", 0.9984, 0.3365, 0.0128], ["Ga", 0.1667, 0.667, 0.0556], ["Ga", 0.3338, 0.9999, 0.0563], ["Ga", 0.1695, 0.1695, 0.0572], ["Ga", 0.3339, 0.5011, 0.056], ["Ga", 0.4987, 0.8329, 0.0565], ["Ga", 0.5011, 0.334, 0.0562], ["Ga", 0.6655, 0.6649, 0.0563], ["Ga", 0.8303, 0.9987, 0.058], ["Ga", 0.6653, 0.1672, 0.0562], ["Ga", 0.8329, 0.4999, 0.0555], ["Ga", 0.9996, 0.8309, 0.0577], ["Ga", 0.0005, 0.3351, 0.056], ["N", 0.0, 0.5, 0.0707], ["N", 0.1667, 0.8333, 0.0707], ["N", 0.0, 0.0, 0.0707], ["N", 0.1667, 0.3333, 0.0707], ["N", 0.3333, 0.6667, 0.0707], ["N", 0.3333, 0.1667, 0.0707], ["N", 0.5, 0.5, 0.0707], ["N", 0.6667, 0.8333, 0.0707], ["N", 0.5, 0.0, 0.0707], ["N", 0.6667, 0.3333, 0.0707], ["N", 0.8333, 0.6667, 0.0707], ["N", 0.8333, 0.1667, 0.0707], ["Ga", 0.0, 0.5, 0.1135], ["Ga", 0.1667, 0.8333, 0.1135], ["Ga", 0.0, 0.0, 0.1135], ["Ga", 0.1667, 0.3333, 0.1135], ["Ga", 0.3333, 0.6667, 0.1135], ["Ga", 0.3333, 0.1667, 0.1135], ["Ga", 0.5, 0.5, 0.1135], ["Ga", 0.6667, 0.8333, 0.1135], ["Ga", 0.5, 0.0, 0.1135], ["Ga", 0.6667, 0.3333, 0.1135], ["Ga", 0.8333, 0.6667, 0.1135], ["Ga", 0.8333, 0.1667, 0.1135], ["N", 0.1667, 0.6667, 0.1275], ["N", 0.3333, 1.0, 0.1275], ["N", 0.1667, 0.1667, 0.1275], ["N", 0.3333, 0.5, 0.1275], ["N", 0.5, 0.8333, 0.1275], ["N", 0.5, 0.3333, 0.1275], ["N", 0.6667, 0.6667, 0.1275], ["N", 0.8333, 1.0, 0.1275], ["N", 0.6667, 0.1667, 0.1275], ["N", 0.8333, 0.5, 0.1275], ["N", 0.0, 0.8333, 0.1275], ["N", 1.0, 0.3333, 0.1275], ["Ga", 0.1667, 0.6667, 0.1703], ["Ga", 0.3333, 1.0, 0.1703], ["Ga", 0.1667, 0.1667, 0.1703], ["Ga", 0.3333, 0.5, 0.1703], ["Ga", 0.5, 0.8333, 0.1703], ["Ga", 0.5, 0.3333, 0.1703], ["Ga", 0.6667, 0.6667, 0.1703], ["Ga", 0.8333, 1.0, 0.1703], ["Ga", 0.6667, 0.1667, 0.1703], ["Ga", 0.8333, 0.5, 0.1703], ["Ga", 0.0, 0.8333, 0.1703], ["Ga", 1.0, 0.3333, 0.1703], ["N", 0.0, 0.5, 0.1843], ["N", 0.1667, 0.8333, 0.1843], ["N", 0.0, 0.0, 0.1843], ["N", 0.1667, 0.3333, 0.1843], ["N", 0.3333, 0.6667, 0.1843], ["N", 0.3333, 0.1667, 0.1843], ["N", 0.5, 0.5, 0.1843], ["N", 0.6667, 0.8333, 0.1843], ["N", 0.5, 0.0, 0.1843], ["N", 0.6667, 0.3333, 0.1843], ["N", 0.8333, 0.6667, 0.1843], ["N", 0.8333, 0.1667, 0.1843], ["Ga", 0.0, 0.5, 0.227], ["Ga", 0.1667, 0.8333, 0.227], ["Ga", 0.0, 0.0, 0.227], ["Ga", 0.1667, 0.3333, 0.227], ["Ga", 0.3333, 0.6667, 0.227], ["Ga", 0.3333, 0.1667, 0.227], ["Ga", 0.5, 0.5, 0.227], ["Ga", 0.6667, 0.8333, 0.227], ["Ga", 0.5, 0.0, 0.227], ["Ga", 0.6667, 0.3333, 0.227], ["Ga", 0.8333, 0.6667, 0.227], ["Ga", 0.8333, 0.1667, 0.227], ["N", 0.1667, 0.6667, 0.241], ["N", 0.3333, 1.0, 0.241], ["N", 0.1667, 0.1667, 0.241], ["N", 0.3333, 0.5, 0.241], ["N", 0.5, 0.8333, 0.241], ["N", 0.5, 0.3333, 0.241], ["N", 0.6667, 0.6667, 0.241], ["N", 0.8333, 1.0, 0.241], ["N", 0.6667, 0.1667, 0.241], ["N", 0.8333, 0.5, 0.241], ["N", 0.0, 0.8333, 0.241], ["N", 1.0, 0.3333, 0.241], ["H", 0.3333, 1.0, 0.2633], ["H", 0.1667, 0.1667, 0.2633], ["H", 0.3333, 0.5, 0.2633], ["H", 0.5, 0.8333, 0.2633], ["H", 0.6667, 0.6667, 0.2633], ["H", 0.6667, 0.1667, 0.2633], ["H", 0.8333, 0.5, 0.2633], ["H", 0.0, 0.8333, 0.2633], ["H", 1.0, 0.3333, 0.2633], ["O", 0.2345, 0.466, 0.8257], ["Dy", 0.026, 0.6542, 0.8664], ["O", 0.6796, 0.3259, 0.6552], ["O", 0.6544, 0.6245, 0.9042], ["Dy", 0.7124, 0.6913, 0.6802], ["O", 0.6294, 0.6817, 0.7765], ["O", 0.6685, 0.3401, 0.957], ["O", 0.9329, 0.6587, 0.8248], ["O", 0.5379, 0.6557, 0.7133], ["O", 0.5395, 0.1771, 0.7138], ["O", 0.1134, 0.0633, 0.7519], ["Dy", 0.1788, 0.4386, 0.8721], ["O", 0.5379, 0.8144, 0.9004], ["O", 0.6936, 0.1606, 0.9101], ["Dy", 0.5393, 0.4387, 0.8752], ["Dy", 0.3956, 0.8496, 0.8703], ["O", 0.16, 0.8882, 0.6495], ["O", 0.0322, 0.9265, 0.8735], ["O", 0.8299, 0.6332, 0.652], ["Dy", 0.442, 0.6188, 0.8061], ["O", 0.1863, 0.47, 0.7156], ["O", 0.5085, 0.9927, 0.9595], ["O", 0.3897, 0.7135, 0.7716], ["Dy", 0.9922, 0.8769, 0.9283], ["O", 0.3912, 0.8538, 0.7202], ["O", 0.1943, 0.343, 0.6542], ["Dy", 0.0251, 0.3393, 0.6809], ["Dy", 0.1928, 0.6434, 0.7451], ["O", 0.9819, 0.2683, 0.8939], ["O", 0.0488, 0.1685, 0.7011], ["Dy", 0.5821, 0.828, 0.7438], ["O", 0.9875, 0.6889, 0.9114], ["Dy", 0.9128, 0.0017, 0.7738], ["Dy", 0.0211, 0.8519, 0.7313], ["O", 0.201, 0.8512, 0.7607], ["Dy", 0.4817, 0.6359, 0.9326], ["O", 0.1437, 0.8621, 0.96], ["O", 0.3278, 0.9479, 0.9039], ["Zr", 0.3714, 0.0047, 0.7384], ["Dy", 0.1254, 0.8524, 0.805], ["O", 0.9989, 0.513, 0.9564], ["Dy", 0.1874, 0.2856, 0.7413], ["O", 0.1618, 0.2184, 0.8581], ["Dy", 0.9711, 0.3163, 0.9396], ["O", 0.1205, 0.1124, 0.9171], ["O", 0.2154, 0.6449, 0.8893], ["Dy", 0.5443, 0.2352, 0.8109], ["O", 0.4675, 0.9783, 0.6535], ["O", 0.8166, 0.8844, 0.7337], ["O", 0.6655, 0.4454, 0.783], ["Dy", 0.8422, 0.0003, 0.6923], ["O", 0.0101, 0.4959, 0.6535], ["O", 0.3554, 0.1893, 0.6523], ["O", 0.237, 0.9896, 0.7066], ["Dy", 0.6866, 0.7967, 0.8719], ["Dy", 0.6486, 0.1309, 0.6766], ["Dy", 0.2415, 0.2647, 0.8129], ["O", 0.3751, 0.3551, 0.7131], ["O", 0.3485, 0.45, 0.9018], ["Dy", 0.1988, 0.7336, 0.9332], ["O", 0.647, 0.6298, 0.8377], ["O", 0.6339, 0.8013, 0.9615], ["O", 0.1567, 0.3233, 0.9583], ["Dy", 0.7768, 0.5328, 0.9299], ["O", 0.5131, 0.1082, 0.7714], ["O", 0.0465, 0.2324, 0.7851], ["Dy", 0.8808, 0.5239, 0.6861], ["O", 0.685, 0.0323, 0.7157], ["Dy", 0.6806, 0.9794, 0.9338], ["O", 0.7321, 0.4266, 0.8837], ["Dy", 0.3599, 0.5279, 0.6834], ["O", 0.45, 0.3355, 0.8341], ["O", 0.071, 0.6873, 0.709], ["O", 0.8428, 0.3214, 0.7067], ["Dy", 0.2669, 0.8151, 0.6773], ["Dy", 0.5504, 0.4979, 0.7464], ["Zr", 0.9851, 0.0836, 0.8798], ["O", 0.7633, 0.2529, 0.8169], ["O", 0.8405, 0.7076, 0.9595], ["Dy", 0.2636, 0.0584, 0.8679], ["O", 0.3245, 0.6697, 0.6555], ["Dy", 0.5002, 0.1438, 0.9305], ["O", 0.5231, 0.8011, 0.8376], ["Zr", 0.7637, 0.6319, 0.8034], ["O", 0.3208, 0.6627, 0.9581], ["O", 0.8466, 0.1578, 0.6554], ["Zr", 0.2946, 0.2844, 0.9326], ["Dy", 0.5133, 0.3284, 0.6828], ["O", 0.7211, 0.0213, 0.7743], ["O", 0.9909, 0.4463, 0.8535], ["O", 0.3462, 0.1717, 0.9596], ["Dy", 0.7178, 0.2, 0.7454], ["O", 0.5262, 0.0791, 0.8467], ["O", 0.3604, 0.4038, 0.7746], ["Dy", 0.1567, 0.0664, 0.6741], ["O", 0.4118, 0.242, 0.9003], ["O", 0.2505, 0.0702, 0.8173], ["Dy", 0.6555, 0.0149, 0.8195], ["O", 0.6979, 0.8536, 0.6554], ["O", 0.5218, 0.5135, 0.6558], ["Dy", 0.9996, 0.3876, 0.8073], ["O", 0.8161, 0.0211, 0.8495], ["O", 0.0252, 0.5145, 0.7723], ["O", 0.9262, 0.8136, 0.7826], ["O", 0.8348, 0.9389, 0.9082], ["O", 0.9477, 0.88, 0.6866], ["O", 0.694, 0.5137, 0.7083], ["Dy", 0.7818, 0.2705, 0.8696], ["O", 0.2129, 0.8315, 0.8465], ["O", 0.8417, 0.1357, 0.963], ["O", 0.4607, 0.4605, 0.9587]]}, "definitions": "The barrier for holes is the channel's valence edge less the insulator's, and that for electrons is the insulator's conduction edge less the channel's. By our own rule, the glass's valence edge passes over one filled level for every 20 anions, which in oxides usually puts it 0.2 to 0.7 eV under the highest, and with nitrogen can put it further. Its conduction edge passes over up to as many empty levels that are spread over fewer than ten atoms.", "run_times": ["r²SCAN and HSE06 on the channel's crystal in our DFT code (4 atoms): 11 s on 16 vCPUs (Intel Xeon).", "melt, quench and vibrations of the glass with PET-MAD, 6 runs (97 atoms): 783 to 2,592 s each on 4 vCPUs (AMD EPYC, Intel Xeon).", "r²SCAN relaxation of the glass in our DFT code, 6 runs (97 atoms): 137 to 662 s each on 16 vCPUs (AMD EPYC, Intel Xeon).", "levels of the glass in our DFT code, once with HSE06 and twice with dielectric-dependent PBE0, 6 runs (97 atoms): 318 to 1,573 s each on 16 vCPUs (Intel Xeon).", "melt and quench of the insulator on the channel with PET-MAD, 10 runs (279 atoms): 537 to 4,235 s each on 16 vCPUs (AMD EPYC, Intel Xeon).", "r²SCAN relaxation of the stack in our DFT code, 10 runs (369 atoms): 429 to 1,408 s each on 16 vCPUs (Intel Xeon)."]}